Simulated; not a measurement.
{"formula": "Na2CuAs", "space_group": "Cmcm", "property": "lattice thermal conductivity", "of": {"temperature_K": 300}, "method": {"name": "the phonons' Boltzmann equation with three-phonon, four-phonon and isotope scattering, and wave-like tunnelling between branches, on forces from r²SCAN", "program": "The DFT code, phono3py 4.13 and FourPhonon 1.3, with our own scripts for the force constants", "known_error": "In our test of r²SCAN near 300 K on 44 crystals that are bonded in three dimensions, it lay typically 13% above single crystals' measured values and 50% above polycrystals', and one in ten was off by a factor of 2."}, "notes": ["The crystal is taken as perfectly ordered, and any mixing of its elements on one kind of site, as in a solid solution, would usually lower the conductivity, and greatly if their masses differ widely.", "The conductivity is a mean over directions, for the perfect lattice as it is at 0 K, whether or not that survives to this temperature.", "The force constants were fitted to the forces in 140 randomly displaced supercells, with Born charges found by perturbation theory with r²SCAN.", "The strongest bonds set the cubic forces' share, which says little of a loosely held atom.", "The carriers' medians are weighted by the heat that each mode carries, and that of the free path needn't be the product of the other two. These medians follow whichever modes still carry the heat, so more scattering can raise them.", "Branches are counted from the lowest at each wavevector.", "The phonons' mesh has 1,386 wavevectors, and a listed mode's share of the heat is that of all its equivalent wavevectors together. The modes nearest Γ also stand for the longer waves that the mesh misses, so their shares, and those of the lowest frequencies, depend on the mesh.", "Tunnelling between branches is in the conductivity, and is left out of the shares of the heat and of the medians.", "Wavevectors q are in the reciprocal axes of the conventional cell."], "values": {"conductivity_W_per_m_K": 2.2, "conductivity_by_axis_W_per_m_K": {"a": 1.8, "b": 1.9, "c": 2.8}, "isotopically_pure_conductivity_W_per_m_K": 2.2, "conductivity_in_100_nm_grains_W_per_m_K": 1.8, "conductivity_by_axis_within_one_100_nm_grain_W_per_m_K": {"a": 1.5, "b": 1.5, "c": 2.4}, "frequency_below_which_heat_is_carried_in_100_nm_grains_cm-1": {"50%": 58, "90%": 146}, "percent_of_heat_by_the_lowest_three_branches_in_100_nm_grains": 74, "lattice_thermal_diffusivity_mm2_per_s": 1.1, "isochoric_heat_capacity_MJ_per_m3_K": 1.91, "heat_carriers": {"median_free_path_nm": 12, "median_speed_km_per_s": 2.2, "median_lifetime_ps": 5.0, "percent_of_heat_capacity_that_carries_half_the_heat": 1.8}, "frequency_below_which_heat_is_carried_cm-1": {"50%": 52, "90%": 136}, "percent_of_heat_by_frequency_cm-1": {"0 to 20": 9, "20 to 40": 28, "40 to 60": 23, "60 to 80": 17, "80 to 100": 4, "100 to 120": 5, "120 to 140": 4, "140 to 160": 3, "160 to 180": 3, "over 180": 4}, "percent_of_heat_by_branch": {"1": 25, "2": 29, "3": 25, "4": 3, "5": 0, "6": 1, "7 to 24": 18}, "modes_that_carry_the_most_heat": [{"branch": 3, "at": "q = (0, 1/9, 0)", "equivalent_wavevectors": 2, "frequency_cm-1": 22, "speed_km_per_s": 4.2, "lifetime_ps": 37, "percent_of_heat": 2.0}, {"branch": 3, "at": "q = (1/7, 1/9, 1/11)", "equivalent_wavevectors": 8, "frequency_cm-1": 39, "speed_km_per_s": 4.2, "lifetime_ps": 9.9, "percent_of_heat": 1.8}, {"branch": 2, "at": "q = (1/7, 1/9, 1/11)", "equivalent_wavevectors": 8, "frequency_cm-1": 27, "speed_km_per_s": 3.2, "lifetime_ps": 16, "percent_of_heat": 1.7}, {"branch": 3, "at": "q = (1/7, 0, 0)", "equivalent_wavevectors": 2, "frequency_cm-1": 24, "speed_km_per_s": 4.3, "lifetime_ps": 27, "percent_of_heat": 1.6}, {"branch": 2, "at": "q = (1/7, 1/9, 0)", "equivalent_wavevectors": 4, "frequency_cm-1": 22, "speed_km_per_s": 2.9, "lifetime_ps": 32, "percent_of_heat": 1.5}, {"branch": 2, "at": "q = (0, 0, 1/11)", "equivalent_wavevectors": 2, "frequency_cm-1": 19, "speed_km_per_s": 3.2, "lifetime_ps": 40, "percent_of_heat": 1.4}, {"branch": 2, "at": "q = (0, 1/9, 0)", "equivalent_wavevectors": 2, "frequency_cm-1": 17, "speed_km_per_s": 3.1, "lifetime_ps": 47, "percent_of_heat": 1.4}, {"branch": 3, "at": "q = (0, 1/9, 1/11)", "equivalent_wavevectors": 4, "frequency_cm-1": 37, "speed_km_per_s": 4.5, "lifetime_ps": 12, "percent_of_heat": 1.4}], "heat_capacity_weighted_anharmonic_linewidth_percent_of_frequency": 2.6, "cubic_forces_at_classical_thermal_displacements_percent_of_harmonic": 25, "four_phonon_percent_of_heat_carrying_phonons_scattering": 10, "tunnelling_percent_of_conductivity": 7}, "structure": {"cell": {"a": 8.806, "b": 7.154, "c": 5.255}, "sites": [["Na", "8g", 0.1741, 0.3545, 0.25], ["Cu", "4a", 0, 0, 0], ["As", "4c", 0, 0.7324, 0.25]], "relaxed_in": "r²SCAN", "starting_structure": "a calculated one from the Materials Project"}, "ground_state": {"method": "r²SCAN", "program": "dft", "energy_above_hull_meV_per_atom": 0, "magnetic_order": "none"}, "notes_on_the_results": {"notes": ["The conductivity would be 13% higher without four-phonon scattering, and unchanged in the relaxation-time approximation.", "Our own correction for the longest sound waves, which phono3py's mesh samples poorly, gives 9% of the conductivity.", "The grains' walls are taken to scatter every phonon. The conductivity in grains includes 0.16 W/(m K) of tunnelling, which was calculated again with the walls' scattering added to the modes' widths. The values by axis within one grain include tunnelling.", "Tunnelling isn't calculated again for the mean values without four-phonon scattering and with one isotope of each element, but is held at 0.16 W/(m K).", "By the fitted force constants, the lowest optical mode at Γ is 96 cm⁻¹, moving the atoms mostly along a, with 72% of its kinetic energy on As and 28% on Na; and the lowest mode of the waves that double the cell, at the zone-boundary point q = (1, 0, 0), is 50 cm⁻¹, moving the atoms mostly along b, with 49% of its kinetic energy on As and 44% on Cu. A mode can be low because its atoms are heavy, so these shares needn't show which atom is held most loosely.", "A separate calculation of its harmonic spectrum, by frozen waves, found no imaginary mode at its own wavevectors.", "The remaining notes are on the crystal's structure and ground state.", "At its size, the gap in r²SCAN is typically 20 to 40% too narrow, by our tests, and can be under half the real one."]}, "run_times": {"this_property": ["Drawing of randomly displaced supercells: 2 s on 4 vCPUs (AMD EPYC).", "r²SCAN single point, 50 runs: from 7 s (40 atoms, 9 k-points) to 16 s (40 atoms, 12 k-points) on 16 vCPUs (AMD EPYC), summing to 9.8 min.", "r²SCAN single point, 94 runs: from 13 s (24 atoms, 9 k-points) to 34 s (40 atoms, 2×2×2 k-mesh) on 4 vCPUs (AMD EPYC), summing to 41 min.", "r²SCAN DFPT permittivity and Born charges with their ground state (8 atoms, 144 k-points, 480-point k-mesh for the density and further k-points of its own for the field's response): 5.0 min on 4 vCPUs (AMD EPYC 7R43).", "phono3py and FourPhonon, phonon Boltzmann transport with three-phonon scattering and randomly sampled four-phonon processes, after a fit of force constants to given forces (8 atoms, 1,386 three-phonon q-points): 4.1 min on 16 vCPUs (AMD EPYC).", "Together these used 6.7 vCPU-hours."]}}